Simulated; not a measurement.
{"title": "Electromigration barriers: the Zr vacancy on Al3Zr(100)", "crystal": {"formula": "Al3Zr", "structure": "L12", "space group": "Pm-3m (221)", "r²SCAN conventional cell's edges in Å, and its angles": [4.086, 4.086, 4.086, 90.0, 90.0, 90.0]}, "face": "An ideal cut, bare and relaxed, with no search for a reconstruction or segregation. It has Al and Zr outermost. Of this plane's 2 ideal cuts it's the lowest in r²SCAN, at the exact composition. Those cuts are all between whole layers. A face with only part of its top layer wasn't among them, and can be lower.", "method": "Plane-wave PAW DFT, in a periodic slab of 80 atoms, 8.3 Å thick, with its lowest layers held, about 15 Å of vacuum and a dipole correction, at the perfect crystal's lattice at 0 K, with no spin–orbit coupling or zero-point energy. The learned potential PET-MAD proposed the starting structures, and gives none of the values. Structures and vibrations are r²SCAN's, without spin, with 0.25 eV of Gaussian smearing and k-points about 0.19 Å⁻¹ apart. Energies are single points on an interpolated mesh that is twice as fine, extrapolated from 0.15 eV of smearing to none, each with a search for lower electronic and magnetic states at 0.27 Å⁻¹. PBEsol and RPBE take those structures, scaled to their own volumes of the crystal. The smooth cutoff's middle is 360 eV in r²SCAN and 360 eV in the others. The vibrations of the saddle of hop 1 were run separately, in 4 minutes on an H100, and aren't among its listed runs.", "lab_check": "This method missed its lab check. The main method differed from 11 measured barriers of a metal's own adatom, on faces of Al, Cu, Ir, Rh and W, by 22% on average (9 too high), and gave no value for 1 more. Our limit for passing is 20%. Vacancies, formation energies and compounds' faces are unchecked.", "our_tests": "In r²SCAN, on pure metals, larger slabs moved 47 defects' easiest barriers on average by 5% of their mean size (0.29 eV at most, and 8 by over 10%), their formation energies by 10% (0.22 eV, and 22), and 39 activation energies by 4% (0.28 eV, and 7). Denser k-points moved barriers and activation energies by under 1% on average, and δD's prefactor by up to twofold. Compounds' faces weren't tested so. A search can miss a lower form or route. ", "about": "As this defect travels it carries 1 Zr atom the other way. A migration barrier is the highest saddle of the lowest route found on which the defect advances without end, over the lowest form that has the same atoms, which needn't lie on that route. How much it carries depends on its number too, so the activation energy adds its formation energy, with atoms taken from or given to the bulk. That is an effective energy at 300 °C, with the chemical potentials that the bulk's single defects set at the exact composition. δD is its number per area in equilibrium, with its vibrations' entropy, times its diffusion coefficient and an atom's volume, on a terrace with no steps or thermal expansion. Neither δD nor the activation energy is given where it forms for under 0.15 eV in this slab, since a face with so cheap a defect wouldn't stay as it was cut. Rates are from classical harmonic transition-state theory, with the forms in equilibrium with each other, and are poor for barriers under about 0.15 eV. All methods use r²SCAN's vibrations of all the free atoms, in which any mode under 0.9 THz counts as that, but for a saddle's unstable one. Diffusion is that of a walk on the listed hops. A hop with no prefactor of its own takes that of r²SCAN's limiting one, and a form with no vibrations of its own takes the entropy of r²SCAN's lowest. The walk's count of parallel paths can be threefold off. The temperatures stand for a working chip, an accelerated test and the hottest step in making its wiring, at zero pressure. The current's force isn't calculated here. Lengths are in Å, volumes in Å³, charges in e and moments in μB. Bader charges are rough, and are left out where the program found their basins unstable.", "search": {"about": "The potential tried hops of near atoms of either element into an empty site, and of two in a chain where one alone fell back. The defect had to stay within about 5 Å across, with at most three further misplaced atoms or empty sites, and no deeper than 1.6 Å. It sought no saddle over 7 eV. r²SCAN screened the likely hops by single points, and refined the lowest routes by climbing-image elastic bands.", "on the potential": {"forms": 4, "elastic bands": 15}, "in r²SCAN": {"single points": 9, "relaxations": 3, "elastic bands": 2}}, "supercell": [[8.1727, -8.1727, 0.0], [8.1727, 8.1727, 0.0], [0.0, 0.0, 23.0]], "top layers of the clean face, in r²SCAN": {"Al": {"mean Bader charge": -0.45}, "Zr": {"mean Bader charge": 0.83}}, "forms, with energies over each method's lowest": [{"form": 1, "energy, eV": {"r²SCAN": 0.0, "PBEsol": 0.0, "RPBE": 0.0}, "in r²SCAN": {"parts": [{"part": "Zr vacancy", "site's depth under the top": 0.2, "neighbours": {"Al": "4 at 2.70, 4 at 2.87"}, "neighbours in the perfect cell": {"Al": "4 at 2.80, 4 at 2.89"}, "neighbours' mean Bader charges": {"Al": -0.28}}], "structure": {"elements, in order": "Al24Zr8Al32Zr15", "positions": [[2.0432, 2.0432, 6.5], [8.1727, -6.1295, 8.5432], [2.0432, 0.0, 8.5432], [6.1295, -2.0432, 6.5], [4.0863, -2.0432, 8.5432], [6.1295, -4.0863, 8.5432], [6.1295, 2.0432, 6.5], [4.0863, 2.0432, 8.5432], [6.1295, 0.0, 8.5432], [6.1295, 6.1295, 6.5], [12.259, -2.0432, 8.5432], [6.1295, 4.0863, 8.5432], [10.2158, -2.0432, 6.5], [8.1727, -2.0432, 8.5432], [10.2158, -4.0863, 8.5432], [10.2158, 2.0432, 6.5], [8.1727, 2.0432, 8.5432], [10.2158, 0.0, 8.5432], [2.0432, -2.0432, 6.5], [8.1727, 6.1295, 8.5432], [10.2158, 4.0863, 8.5432], [6.1295, -6.1295, 6.5], [12.259, 2.0432, 8.5432], [14.3021, 0.0, 8.5432], [0.0, 0.0, 6.5], [4.0863, -4.0863, 6.5], [4.0863, 0.0, 6.5], [4.0863, 4.0863, 6.5], [8.1727, -4.0863, 6.5], [8.1727, 0.0, 6.5], [8.1727, 4.0863, 6.5], [12.259, 0.0, 6.5], [2.0322, 2.0322, 10.6354], [8.1727, -6.1906, 12.7638], [1.982, -0.0003, 12.7634], [2.0256, 2.0256, 14.6871], [6.1283, -2.0444, 10.5997], [4.0791, -2.0437, 12.6821], [6.1295, -4.0935, 12.6824], [6.1278, -2.0448, 14.7413], [6.1281, 2.0446, 10.6001], [4.0792, 2.0434, 12.6822], [6.1266, -0.0002, 12.6691], [6.1278, 2.0441, 14.7418], [6.1402, 6.1402, 10.6355], [12.2662, -2.0437, 12.6828], [6.129, 4.0932, 12.6831], [6.1469, 6.1467, 14.6891], [10.217, -2.0443, 10.6], [8.1725, -2.0459, 12.6693], [10.2159, -4.0934, 12.6822], [10.2173, -2.0445, 14.7417], [10.2171, 2.0444, 10.6002], [8.1724, 2.0458, 12.6698], [10.2187, -0.0002, 12.6695], [10.2174, 2.0441, 14.7416], [2.0323, -2.0324, 10.6358], [8.1722, 6.1898, 12.7638], [10.2159, 4.0931, 12.6823], [2.0253, -2.0259, 14.6877], [6.1407, -6.1408, 10.6358], [12.2662, 2.0432, 12.6823], [14.3631, -0.0005, 12.7638], [6.1468, -6.1467, 14.6874], [0.0001, -0.0003, 10.6021], [4.0866, -4.0865, 10.6107], [4.086, -4.0863, 14.6079], [4.0862, 0.0, 10.6083], [4.102, -0.0003, 14.6025], [4.0861, 4.0864, 10.6111], [4.0857, 4.0857, 14.6088], [8.1727, -4.0866, 10.6087], [8.1725, -4.0703, 14.6031], [8.1727, 0.0002, 10.6102], [8.1724, -0.0004, 14.5795], [8.1726, 4.0862, 10.6088], [8.1725, 4.0697, 14.6038], [12.259, -0.0001, 10.6083], [12.2435, -0.0001, 14.6029]]}}}, {"form": 2, "energy, eV": {"r²SCAN": 2.16, "PBEsol": 2.09, "RPBE": 2.03}, "in r²SCAN": {"parts": [{"part": "Zr vacancy", "site's depth under the top": 0.2}, {"part": "Al on Zr's site", "site's depth under the top": 0.2}, {"part": "Zr on Al's site", "site's depth under the top": 0.0, "moment": 0.73}], "the parts' distances from each other, from an antisite's lattice site": [4.09, 2.89, 2.89]}}, {"form": 3, "energy, eV": {"r²SCAN": 3.07, "PBEsol": 2.89, "RPBE": 2.8}, "in r²SCAN": {"parts": [{"part": "Al vacancy", "site's depth under the top": 0.0}, {"part": "Al on Zr's site", "site's depth under the top": 0.2}, {"part": "Al on Zr's site", "site's depth under the top": 0.2}, {"part": "Zr on Al's site", "site's depth under the top": 0.0, "moment": 0.49}], "the parts' distances from each other, from an antisite's lattice site": [2.89, 2.89, 4.09, 4.09, 2.89, 2.89]}}], "hops, with energies likewise": [{"hop": 1, "from form": 2, "to form": 1, "moves": ["Al goes 3.09 Å, from Zr's site to Al's site", "Zr goes 2.87 Å, from Al's site to Zr's site"], "saddle, eV": {"r²SCAN": 2.92, "PBEsol": 2.76, "RPBE": 2.63}, "r²SCAN Vineyard prefactor from form 1, THz": 2300.0}, {"hop": 2, "from form": 2, "to form": 3, "moves": ["Al goes 2.6 Å, from Al's site to Zr's site"], "saddle, eV": {"r²SCAN": 3.07, "PBEsol": 2.86, "RPBE": 2.78}, "r²SCAN Vineyard prefactor from form 1, THz": 6000.0}], "directions": {"in any direction": {"the hops in one period of r²SCAN's route, each in some orientation and sense": [2, 2, 1, 1], "limiting hop": {"r²SCAN": 2, "PBEsol": 2, "RPBE": 2}, "migration barrier, eV": {"r²SCAN": 3.07, "PBEsol": 2.86, "RPBE": 2.78, "spread": "0.30 eV, or 10% of their mean size"}, "activation energy, with its formation, eV": {"r²SCAN": 3.7, "PBEsol": 3.52, "RPBE": 3.37, "spread": "0.33 eV, or 9% of their mean size"}, "rates": {"r²SCAN unstable mode, i THz": 2.0, "r²SCAN Vineyard prefactor from form 1, in the fixed cell, THz": 6000.0, "doubt": "This prefactor is over a hundred times our hops' median. Higher saddles tend to have larger ones, as they soften more of the vibrations. We haven't tested whether the harmonic approximation holds there, so these rates may be far off.", "log10 of the passages over one such saddle each way, per second, over the number of defects in the lowest form": {"100 °C": {"r²SCAN": -25.7, "PBEsol": -22.9, "RPBE": -21.7, "spread": 4.0}, "300 °C": {"r²SCAN": -11.2, "PBEsol": -9.4, "RPBE": -8.6, "spread": 2.6}, "400 °C": {"r²SCAN": -7.2, "PBEsol": -5.7, "RPBE": -5.0, "spread": 2.2}}}, "log10 of the defect's own diffusion coefficient at 300 °C, in cm²/s": {"r²SCAN": -26.1, "PBEsol": -24.3, "RPBE": -23.5}, "log10 of δD, in cm³/s": {"100 °C": {"r²SCAN": -56.5, "PBEsol": -53.5, "RPBE": -51.6, "spread": 4.9}, "300 °C": {"r²SCAN": -39.1, "PBEsol": -37.1, "RPBE": -35.9, "spread": 3.2}, "400 °C": {"r²SCAN": -34.3, "PBEsol": -32.5, "RPBE": -31.5, "spread": 2.8}}, "limiting saddle, in r²SCAN": {"moving atoms": [{"element": "Al", "off the straight line": 0.11, "neighbours": {"Al": "1 at 2.72, 2 at 2.78, 1 at 3.10, 1 at 3.15, 1 at 3.18", "Zr": "1 at 2.87"}, "Bader charge": -0.03}], "structure": {"elements, in order": "Al24Zr8Al32Zr15", "positions": [[2.0432, 2.0432, 6.5], [8.1727, -6.1295, 8.5432], [2.0432, 0.0, 8.5432], [6.1295, -2.0432, 6.5], [4.0863, -2.0432, 8.5432], [6.1295, -4.0863, 8.5432], [6.1295, 2.0432, 6.5], [4.0863, 2.0432, 8.5432], [6.1295, 0.0, 8.5432], [6.1295, 6.1295, 6.5], [12.259, -2.0432, 8.5432], [6.1295, 4.0863, 8.5432], [10.2158, -2.0432, 6.5], [8.1727, -2.0432, 8.5432], [10.2158, -4.0863, 8.5432], [10.2158, 2.0432, 6.5], [8.1727, 2.0432, 8.5432], [10.2158, 0.0, 8.5432], [2.0432, -2.0432, 6.5], [8.1727, 6.1295, 8.5432], [10.2158, 4.0863, 8.5432], [6.1295, -6.1295, 6.5], [12.259, 2.0432, 8.5432], [14.3021, 0.0, 8.5432], [0.0, 0.0, 6.5], [4.0863, -4.0863, 6.5], [4.0863, 0.0, 6.5], [4.0863, 4.0863, 6.5], [8.1727, -4.0863, 6.5], [8.1727, 0.0, 6.5], [8.1727, 4.0863, 6.5], [12.259, 0.0, 6.5], [2.0446, 2.0207, 10.657], [8.2734, -6.1903, 12.7903], [2.0483, 0.0507, 12.7432], [0.156, -0.2782, 14.7775], [6.1205, -2.0352, 10.6335], [4.0806, -2.0422, 12.6739], [6.1543, -4.0987, 12.6835], [6.1038, -1.9863, 14.7101], [6.0985, 2.0345, 10.6246], [3.988, 1.9737, 12.7859], [6.0471, 0.0154, 12.7241], [5.941, 1.9627, 14.7713], [6.1397, 6.1365, 10.6366], [12.2686, -2.026, 12.6731], [6.1021, 4.0661, 12.6786], [6.1566, 6.1759, 14.7015], [10.216, -2.0372, 10.5984], [8.1643, -2.0262, 12.6723], [10.2176, -4.1756, 12.7436], [10.2174, -2.0071, 14.743], [10.2153, 2.0536, 10.6152], [8.1403, 2.0536, 12.6688], [10.217, 0.0286, 12.6606], [10.2174, 2.1017, 14.7237], [2.0424, -2.0281, 10.6463], [8.1772, 6.1259, 12.6915], [10.211, 4.151, 12.7544], [3.822, -0.4126, 14.8398], [6.16, -6.1364, 10.6274], [12.2899, 2.0607, 12.6764], [14.3722, 0.0204, 12.7181], [6.2886, -6.1802, 14.7633], [-0.0011, -0.0078, 10.5636], [4.0874, -4.0921, 10.6084], [4.1695, -4.1187, 14.6142], [4.0884, -0.007, 10.5556], [2.0586, 1.8425, 15.0288], [4.0747, 4.1023, 10.6134], [4.1033, 4.1756, 14.6285], [8.1844, -4.0725, 10.6159], [8.1593, -3.9923, 14.6322], [8.1698, 0.008, 10.6099], [8.1859, 0.0344, 14.5791], [8.1695, 4.0793, 10.6068], [8.0758, 4.0249, 14.6148], [12.2629, 0.0097, 10.6109], [12.2482, 0.0333, 14.5841]]}}}}, "for reference, copper's vacancy on (111), calculated alike": {"migration barrier, eV": {"r²SCAN": 0.74, "PBEsol": 0.75}, "activation energy, with its formation, eV": {"r²SCAN": 1.61, "PBEsol": 1.68, "RPBE": 1.35}}, "doubts": ["Some of these results are doubtful; see the notes after them."], "notes_on_the_results": {"doubts": ["Some of its structures, but not all, have moments on the slab's held underside, and their magnetism lowers them by up to 0.09 eV in r²SCAN. So that much of its energies' differences may not be the defect's own.", "The search found other magnetic states, lower by up to 0.09 eV in r²SCAN. Their energies are used, but their structures weren't relaxed again. r²SCAN tends to overstate metals' magnetism."]}, "run_times": ["r²SCAN relaxation of the crystal, and its stresses in each functional, in the DFT code (4 atoms): 23 s on 16 vCPUs (AMD EPYC).", "r²SCAN relaxation of the clean face in the DFT code (10 atoms): 14 s on 16 vCPUs (Intel Xeon).", "r²SCAN relaxation, 4 runs (79 to 80 atoms): 9 to 13 s each on one H100.", "r²SCAN single point, with a search for lower electronic states, in the DFT code, 6 runs (79 to 80 atoms): 20 to 41 s each on one H100.", "PBEsol single point, with a search for lower electronic states, in the DFT code, 6 runs (79 to 80 atoms): 14 to 23 s each on one H100.", "RPBE single point, with a search for lower electronic states, in the DFT code, 6 runs (79 to 80 atoms): 15 to 23 s each on one H100.", "r²SCAN vibrations in the DFT code, 2 runs (79 to 80 atoms): 17 to 52 s each on one H100.", "search for forms and paths on a learned potential (79 atoms): 451 s on 16 vCPUs (Intel Xeon).", "r²SCAN single points on proposed structures in the DFT code, 2 runs (79 atoms): 87 to 112 s each on 16 vCPUs (AMD EPYC, Intel Xeon 6975P-C).", "r²SCAN climbing-image elastic band in the DFT code, 2 runs (79 atoms): 26 to 27 s each on one H100.", "r²SCAN vibrations, for some of the atoms, in the DFT code, 3 runs (79 atoms): 82 to 100 s each on one H100."]}